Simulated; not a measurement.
{"reaction": "[WO₂(C₂H₃O₂)(OH)(H₂O)₂] + C₂H₄O₂ ⇌ [WO₂(C₂H₄O₂)₂(OH)₂] + H₂O", "what": "Exchange of hydroxide, oxide or water for C₂H₄O₂, to give W(VI) with 2 × acetate, at a net charge of 0", "ligand": {"name": "acetate", "as_a_neutral_molecule": "C₂H₄O₂", "SMILES_without_its_movable_protons,_and_with_its_donors_numbered": "[O-:1]C(C)=[O:2]"}, "about": "An equilibrium in water at 25 °C and infinite dilution, of the sort that decides what wet etches, cleans and polishes dissolve and keep in solution. A complex here has one central atom, and is given in its lowest form found, with whatever number of bound waters that has. Ions and ligands are crossed to fill series, so many of these species would really precipitate, polymerise or react further, or form too slowly to be seen, and none of that is considered.", "series": ["Exchange of hydroxide, oxide or water for C₂H₄O₂, to give M(VI) with 2 × acetate, at a net charge of 0", "Exchange of hydroxide, oxide or water for L, with a charge of 0, to give W(VI) with 2 × L, at a net charge of 0", "Exchange of hydroxide, oxide or water for C₂H₄O₂, to give W(VI) with n × acetate, at a net charge of 0", "Exchange of hydroxide, oxide or water for C₂H₄O₂, to give W(VI) with 2 × acetate, at a net charge of q"], "method": {"solvent": "There are two models of the water, both inside a continuum. The fuller one gives each solute 12 explicit outer waters, beyond any that are bound to its centre. The other has no outer waters. The continuum has no hydrogen bonds, and hydrates small or highly charged ions too weakly, so without outer waters a reaction that neutralises charge is often too favourable by many powers of ten.", "structures": "The learned potential OrbMol-v2, with a cheap continuum and corrections from DFT, searched the number of bound waters, the donors, the protons' places, the shape and the conformation. The lowest forms were then relaxed in B3LYP-D4 by PySCF, in C-PCM water with SMD's radii, with def2-SVP on H to F, def2-TZVP on heavier atoms (less the main groups' f functions), and diffuse functions on N, chalcogens and halogens. They were ranked by their free energy in ωB97M-V, the main method, less 8 kJ/mol for each bound water, which is our estimate of its gain from outer waters. The lowest was given outer waters, as were any close second and any likely form with one or two more bound waters, which may last only among outer ones. The lowest of those was then taken, by that method and the potential's vibrations, or by DFT's own where those were in doubt. It's used in every method. The model with no outer waters uses the form from which that cluster was begun, which needn't be its own lowest. Except under its clusters, a species is described below as it is with no outer waters.", "outer_waters": "The learned potential searched about 250 arrangements of the outer waters on that form, and B3LYP-D4 relaxed the whole of the likeliest cluster in which the solute keeps its protons and ligands. Its vibrations are from one-sided differences of DFT's forces, less the potential's estimate of their anharmonic error. A solute X has the chemical potential of X(H₂O)₁₂, less that of (H₂O)₁₂ at a twelfth of the liquid's concentration. One minimum so stands for the liquid's many arrangements. Bound waters may come off as it relaxes, which leaves more than 12 outer ones, and those further ones are subtracted at water's own chemical potential. The solute's conformation isn't searched again among the waters, so it may keep an inner hydrogen bond that they would really open. A free ligand, or an ion with only water's ligands, usually has the mean of two or three independent searches. Any CCSD(T) value with outer waters is ωB97M-V's, plus what CCSD(T) changes in the reaction without them, in which each proton is for this counted as H₃O⁺ less H₂O. There is none if a species has another form among the waters.", "free_energies": "All methods share the terms for nuclear motion: a rigid rotor with B3LYP-D4's unscaled harmonic vibrations, from differences of its forces, with Grimme's free-rotor entropy for modes under about 100 cm⁻¹. Small imaginary wavenumbers, which waters' nearly free turns often give, count as real. The terms include the spin's multiplicity and the symmetry number, which for a complex and its clusters is that of its donors on the nearest ideal polyhedron, halved if it's chiral and its ligand isn't. A linear complex has the whole molecule's, if that is larger. Other forms, conformers and orbital degeneracy aren't counted. Solutes are at 1 mol/L, and water is the pure liquid.", "stand_ins": "So it searched again, with a closed-shell element standing in for the centre, for the outer waters of [WO₂(C₂H₃O₂)(OH)(H₂O)₂], and for the outer waters of [WO₂(C₂H₄O₂)₂(OH)₂]. DFT relaxed both results with the real element, and the second was taken if it was clearly lower or a new form.", "energies": "Final energies are single points by PySCF, in the def2-TZVPD basis with density fitting, in SMD's continuum of water at 25 °C, with SMD18's radii for Br and I and at least 2 Å for each metal. Elements past Kr have def2's scalar-relativistic core potentials, and there is no other relativity, no spin–orbit coupling and no counterpoise correction. The second continuum is C-PCM, with 1.2 times the van der Waals radii (1.32 Å for H, and at least 2.4 Å for metals) and no surface tensions. The values in a vacuum are on the same structures. There most ions with two or more negative charges don't bind their last electrons, which only the basis holds in. CCSD(T) is a composite estimate of its basis limit in a vacuum, with ωB97M-V's solvation energy added: Hartree–Fock in quadruple zeta, MP2's correlation extrapolated from triple and quadruple zeta (both by PySCF), and Psi4's DLPNO-CCSD(T) less its local MP2 in triple zeta, with its normal cut-offs, but for a tight one on pairs and looser ones on triples. The bases are jun-cc-pV(n+d)Z for H, B to F and Al to Cl, cc-pwCVnZ for the d block, and aug-cc-pwCVnZ less its highest diffuse shell for the heavier p block, with core potentials from Cu on. The d block's outer cores and the heavier p block's d shells are correlated, and other cores are frozen. On 14 small reactions of ours, the local approximation was 0.014 eV (0.6% of their mean size) from canonical CCSD(T) on average, and at most 0.04 eV (3%), and bound every complex a little too weakly. The local approximation can err more for a metal's oxo ions than for other species. On seven such reactions it was within 0.04 eV of canonical CCSD(T) for four, and off by 1.0, 2.2 and 2.3 powers of ten for the rest, the last being for HMnO₄'s pKa with no outer waters, which it puts at −2.0 against the canonical −4.3 (about 50% off).", "water": "With outer waters, a water molecule's chemical potential is the step from (H₂O)₁₂ to (H₂O)₁₃, by the means of about 16 searches of each. Without them, it's that of one molecule in the continuum, at 55.34 mol/L.", "properties": "Charges, spins and Wiberg's bond orders are of ωB97M-V's orbitals in SMD, in intrinsic atomic orbitals that are built on the free atoms' Hartree–Fock orbitals. The frontier levels are that calculation's too, where the lowest empty one is often a diffuse state, and the dipole is about the centre of mass.", "tests": "Of 464 species that were searched again with twice the starts, 13 came out over 14 kJ/mol lower with outer waters, which is 2.5 powers of ten in a constant, and 13 as much higher. The largest fall was 25 kJ/mol. Of 925 searches of outer waters on ions that had several, 1 ended over 25 kJ/mol above their middle one, or the lower of two. Such a stray is left out, but wouldn't be noticed in a complex with a ligand, which nearly always has only one. In 189 reactions with no outer waters, ωB97M-V/def2-QZVPPD was 2.9 kJ/mol from the main method on average (4.2% of their free energies' mean size). In 189 reactions with no outer waters, ωB97M-V by Psi4 was 0.9 kJ/mol from the main method on average (1.3% of their free energies' mean size).", "runs": "The runs below include those on rival forms, whose warnings needn't apply to the forms that are used."}, "results": [{"model": "with 12 outer waters", "equation": "[WO₂(C₂H₃O₂)(OH)(H₂O)₂] + C₂H₄O₂ ⇌ [WO₂(C₂H₄O₂)₂(OH)₂] + H₂O", "known_error": "We found too few measured constants of this sort to check it. As a rough guide, this is the check of our binding constants. Against 553 binding constants that were measured, or follow from measured constants, ωB97M-V's values with 12 outer waters were 2.5 powers of ten off on average (50% of their mean size), with a mean error of +1.8.", "scatter": "Independent searches of one solute's outer waters scatter by about 6 kJ/mol, which here is a standard deviation of about 1.5 in the value.", "log₁₀ K of exchange": {"ωB97M-V": -3.5, "PBE0-D3(BJ)": -3.8, "r²SCAN-D4": -4.1, "CCSD(T)": -4.0}, "agreement": "The 4 methods agree in sign, and span 0.6, or 17% of ωB97M-V's value. They share the structures and the model of the water, whose errors aren't in that spread."}, {"model": "with no outer waters", "equation": "[WO₂(C₂H₃O₂)(OH)(H₂O)₂] + C₂H₄O₂ ⇌ [WO₂(C₂H₄O₂)₂(OH)₂] + H₂O", "known_error": "We found too few measured constants of this sort to check it. As a rough guide, this is the check of our binding constants. Against 553 binding constants that were measured, or follow from measured constants, ωB97M-V's values with no outer waters were 9.3 powers of ten off on average (185% of their mean size), with a mean error of +9.3.", "log₁₀ K of exchange": {"ωB97M-V": -1.1, "PBE0-D3(BJ)": -1.0, "r²SCAN-D4": -1.0, "LC-ωPBE-D3(BJ)": -1.0, "CCSD(T)": -1.7}, "agreement": "The 5 methods agree in sign, and span 0.7, or 64% of ωB97M-V's value. They share the structures and the model of the water, whose errors aren't in that spread.", "in_another_continuum": {"ωB97M-V in C-PCM": -0.1}}], "free_energy's_parts_kJ_per_mol": {"ωB97M-V energy in a vacuum": -69.8, "ωB97M-V SMD solvation": 53.4, "B3LYP-D4 nuclear motion, with spin and symmetry": 22.7, "total with no outer waters": 6.3, "ωB97M-V change to the model with outer waters": 13.5, "total with 12 outer waters": 19.8}, "species": [{"species": "[WO₂(C₂H₃O₂)(OH)(H₂O)₂]", "spin": "singlet", "coordination_number": 6, "shape": "distorted octahedral", "opposite_each_other": ["H₂O and O", "H₂O and O", "OH and carboxyl O of C₂H₃O₂"], "bonds_to_the_centre": [{"donor": "carboxyl O of C₂H₃O₂", "B3LYP-D4_lengths_Å": [2.023], "ωB97M-V_bond_orders": [0.53]}, {"donor": "O", "B3LYP-D4_lengths_Å": [1.731, 1.733], "ωB97M-V_bond_orders": [1.69, 1.69]}, {"donor": "OH", "B3LYP-D4_lengths_Å": [1.916], "ωB97M-V_bond_orders": [0.82]}, {"donor": "H₂O", "B3LYP-D4_lengths_Å": [2.292, 2.343], "ωB97M-V_bond_orders": [0.25, 0.21]}], "ωB97M-V_charges_e": {"W": 2.05, "C₂H₃O₂": -0.49, "OH": -0.39, "O, on average": -0.7, "H₂O, on average": 0.11}, "most_positive_proton": {"on": "O", "ωB97M-V_charge_e": 0.438, "B3LYP-D4_bond_length_Å": 0.972}, "ωB97M-V_levels_eV": {"highest filled": -10.842, "lowest empty": 0.579}, "ωB97M-V_dipole_D": 11.78, "ωB97M-V_SMD_solvation_energy_kJ_per_mol": -155.4, "CCSD_T1_diagnostic": 0.0202, "B3LYP-D4_zero_point_energy_kJ_per_mol": 315.9, "symmetry_number": 1, "searched": {"relaxations by the learned potential": 528, "constitutions ranked by DFT": 54, "forms that DFT began to relax": 14}, "other_forms": [{"form": "[WO₂(C₂H₄O₂)(OH)₂(H₂O)]", "spin": "singlet", "shape": "octahedral", "donors": {"carboxyl O of C₂H₄O₂": 1, "OH": 2, "O": 2, "H₂O": 1}, "the_ligands'_movable_protons_are_on": {"carboxyl O": 1}, "free_energy_above_it_with_no_outer_waters_kJ_per_mol": {"ωB97M-V": -5.0, "PBE0-D3(BJ)": -5.4, "r²SCAN-D4": -7.2, "LC-ωPBE-D3(BJ)": -4.7}}, {"form": "[WO₂(C₂H₃O₂)(OH)(H₂O)]", "spin": "singlet", "shape": "octahedral", "donors": {"carboxyl O of C₂H₃O₂": 2, "O": 2, "OH": 1, "H₂O": 1}, "free_energy_above_it_with_no_outer_waters_kJ_per_mol": {"ωB97M-V": -6.4, "PBE0-D3(BJ)": -2.3, "r²SCAN-D4": -0.7, "LC-ωPBE-D3(BJ)": -6.0}}], "forms_compared_with_outer_waters": {"about": "Each is from its own search, and as DFT left it. Their free energies are by ωB97M-V and B3LYP-D4's vibrations, since the learned potential's were in doubt here.", "forms": [{"form": "[WO₂(C₂H₃O₂)(OH)(H₂O)₂]", "spin": "singlet", "shape": "octahedral", "donors": {"carboxyl O of C₂H₃O₂": 1, "OH": 1, "O": 2, "H₂O": 2}, "free_energy_kJ_per_mol": 0}, {"form": "[WO₂(C₂H₄O₂)(OH)₂(H₂O)]", "spin": "singlet", "shape": "octahedral", "donors": {"carboxyl O of C₂H₄O₂": 1, "OH": 2, "O": 2, "H₂O": 1}, "the_ligands'_movable_protons_are_on": {"carboxyl O": 1}, "free_energy_kJ_per_mol": 12}]}, "its_clusters_with_outer_waters": [{"hydrogen_bonds_given_to_the_outer_waters": 4, "hydrogen_bonds_taken_from_them": 5, "ωB97M-V_charge_on_them_e": 0.14, "B3LYP-D4_bonds_to_the_centre_Å": {"carboxyl O of C₂H₃O₂": [2.054], "O": [1.744, 1.756], "OH": [1.884], "H₂O": [2.206, 2.249]}, "ωB97M-V_chemical_potential_less_that_with_no_outer_waters_kJ_per_mol": -17.5}]}, {"species": "C₂H₄O₂", "spin": "singlet", "the_ligands'_movable_protons_are_on": {"carboxyl O": 1}, "most_positive_proton": {"on": "O", "ωB97M-V_charge_e": 0.427, "B3LYP-D4_bond_length_Å": 0.976}, "ωB97M-V_most_negative_donor's_charge_e": -0.61, "ωB97M-V_levels_eV": {"highest filled": -10.77, "lowest empty": 0.988}, "ωB97M-V_dipole_D": 2.73, "ωB97M-V_SMD_solvation_energy_kJ_per_mol": -27.4, "CCSD_T1_diagnostic": 0.0145, "B3LYP-D4_zero_point_energy_kJ_per_mol": 159.4, "symmetry_number": 1, "searched": {"relaxations by the learned potential": 132, "constitutions ranked by DFT": 1, "forms that DFT began to relax": 3}, "its_clusters_with_outer_waters": [{"hydrogen_bonds_given_to_the_outer_waters": 1, "hydrogen_bonds_taken_from_them": 2, "ωB97M-V_charge_on_them_e": 0.03, "ωB97M-V_chemical_potential_less_that_with_no_outer_waters_kJ_per_mol": 9.3}, {"hydrogen_bonds_given_to_the_outer_waters": 1, "hydrogen_bonds_taken_from_them": 3, "ωB97M-V_charge_on_them_e": -0.03, "ωB97M-V_chemical_potential_less_that_with_no_outer_waters_kJ_per_mol": 13.1}, {"hydrogen_bonds_given_to_the_outer_waters": 1, "hydrogen_bonds_taken_from_them": 2, "ωB97M-V_charge_on_them_e": 0.03, "ωB97M-V_chemical_potential_less_that_with_no_outer_waters_kJ_per_mol": 9.5}]}, {"species": "[WO₂(C₂H₄O₂)₂(OH)₂]", "spin": "singlet", "coordination_number": 6, "shape": "distorted octahedral", "opposite_each_other": ["O and carboxyl O of C₂H₄O₂", "O and carboxyl O of C₂H₄O₂"], "bonds_to_the_centre": [{"donor": "carboxyl O of C₂H₄O₂", "B3LYP-D4_lengths_Å": [2.31, 2.314], "ωB97M-V_bond_orders": [0.23, 0.23]}, {"donor": "O", "B3LYP-D4_lengths_Å": [1.728, 1.731], "ωB97M-V_bond_orders": [1.71, 1.69]}, {"donor": "OH", "B3LYP-D4_lengths_Å": [1.976, 1.984], "ωB97M-V_bond_orders": [0.68, 0.64]}], "ωB97M-V_charges_e": {"W": 2.06, "C₂H₄O₂, on average": 0.05, "OH, on average": -0.39, "O, on average": -0.69}, "the_ligands'_movable_protons_are_on": {"carboxyl O": 2}, "most_positive_proton": {"on": "O", "ωB97M-V_charge_e": 0.422, "B3LYP-D4_bond_length_Å": 0.971}, "ωB97M-V_levels_eV": {"highest filled": -10.886, "lowest empty": 0.583}, "ωB97M-V_dipole_D": 11.19, "ωB97M-V_SMD_solvation_energy_kJ_per_mol": -98.5, "CCSD_T1_diagnostic": 0.0195, "B3LYP-D4_zero_point_energy_kJ_per_mol": 415.8, "symmetry_number": 2, "searched": {"relaxations by the learned potential": 220, "constitutions ranked by DFT": 32, "forms that DFT began to relax": 9}, "other_forms": [{"form": "[WO₂(C₂H₃O₂)(C₂H₄O₂)(OH)]", "spin": "singlet", "shape": "octahedral", "donors": {"carboxyl O of C₂H₄O₂": 1, "carboxyl O of C₂H₃O₂": 2, "O": 2, "OH": 1}, "the_ligands'_movable_protons_are_on": {"carboxyl O": 1}, "free_energy_above_it_with_no_outer_waters_kJ_per_mol": {"ωB97M-V": 2.8, "PBE0-D3(BJ)": 7.8, "r²SCAN-D4": 10.5, "LC-ωPBE-D3(BJ)": 3.3}}, {"form": "[WO(C₂H₃O₂)(C₂H₄O₂)(OH)₃]", "spin": "singlet", "shape": "octahedral", "donors": {"carboxyl O of C₂H₃O₂": 1, "carboxyl O of C₂H₄O₂": 1, "OH": 3, "O": 1}, "the_ligands'_movable_protons_are_on": {"carboxyl O": 1}, "free_energy_above_it_with_no_outer_waters_kJ_per_mol": {"ωB97M-V": 11.3, "PBE0-D3(BJ)": 8.2, "r²SCAN-D4": 5.2, "LC-ωPBE-D3(BJ)": 9.2}}], "B3LYP-D4_harmonic_wavenumbers_cm⁻¹": "26 48 53 65 73 80 122 133 155 156 172 191 211 233 249 265 322 324 342 372 414 482 490 528 568 603 609 650 652 801 820 903 937 938 977 1018 1023 1045 1046 1049 1051 1338 1340 1379 1380 1396 1398 1428 1431 1481 1485 1657 1669 2815 2852 3048 3048 3137 3137 3184 3184 3764 3768", "B3LYP-D4_atoms_Å": "W 0.000 0.000 0.000; O -1.312 -1.849 0.462; C -2.501 -2.138 0.227; C -3.144 -3.348 0.816; O -3.261 -1.384 -0.518; H -2.385 -4.096 1.074; H -3.657 -3.033 1.741; H -3.897 -3.762 0.133; O -1.676 0.845 1.347; C -1.834 0.919 2.580; C -3.056 1.531 3.176; O -0.957 0.443 3.421; H -3.783 0.719 3.349; H -3.499 2.254 2.480; H -2.828 1.997 4.144; O -1.523 0.371 -1.216; O 0.777 1.547 0.029; O 0.681 -0.629 1.745; O 0.966 -0.946 -1.076; H -2.705 -0.605 -0.867; H -0.209 -0.002 2.896; H -1.313 0.273 -2.160; H 0.651 -1.590 1.884", "forms_compared_with_outer_waters": {"about": "Each is from its own search, and as DFT left it. Their free energies are by ωB97M-V and the learned potential's vibrations, and are unsure by about 10 kJ/mol. ", "forms": [{"form": "[WO₂(C₂H₄O₂)₂(OH)₂]", "spin": "singlet", "shape": "octahedral", "donors": {"carboxyl O of C₂H₄O₂": 2, "OH": 2, "O": 2}, "the_ligands'_movable_protons_are_on": {"carboxyl O": 2}, "free_energy_kJ_per_mol": 0}, {"form": "[WO(C₂H₃O₂)(C₂H₄O₂)(OH)₃]", "spin": "singlet", "shape": "octahedral", "donors": {"carboxyl O of C₂H₃O₂": 1, "carboxyl O of C₂H₄O₂": 1, "OH": 3, "O": 1}, "the_ligands'_movable_protons_are_on": {"carboxyl O": 1}, "free_energy_kJ_per_mol": 26}]}, "its_clusters_with_outer_waters": [{"hydrogen_bonds_given_to_the_outer_waters": 2, "hydrogen_bonds_taken_from_them": 4, "ωB97M-V_charge_on_them_e": 0.01, "B3LYP-D4_bonds_to_the_centre_Å": {"carboxyl O of C₂H₄O₂": [2.282, 2.322], "O": [1.736, 1.747], "OH": [1.95, 1.951]}, "ωB97M-V_chemical_potential_less_that_with_no_outer_waters_kJ_per_mol": -2.4}], "the_first_cluster's_B3LYP-D4_atoms_Å": "W 0.000 0.000 0.000; O -1.949 -1.244 0.211; C -3.120 -1.062 -0.162; C -4.223 -1.989 0.223; O -3.458 -0.063 -0.936; H -3.975 -2.508 1.157; H -5.175 -1.449 0.307; H -4.323 -2.737 -0.581; O -1.453 1.490 0.934; C -1.861 1.678 2.097; C -2.790 2.799 2.420; O -1.476 0.933 3.092; H -3.368 2.586 3.327; H -3.447 3.000 1.565; H -2.174 3.697 2.599; O -1.017 0.644 -1.535; O 1.232 1.233 0.130; O 0.057 -0.655 1.835; O 0.791 -1.334 -0.780; H -2.618 0.417 -1.220; H -0.825 0.223 2.732; H -1.003 0.049 -2.361; H -0.118 -1.634 1.988; O -1.586 -4.545 0.202; H -1.321 -4.115 -0.646; H -2.542 -4.398 0.266; O 0.711 3.993 0.742; H 0.871 3.068 0.466; H 0.668 3.943 1.725; O -1.147 -0.907 -3.610; H -2.089 -0.759 -3.880; H -1.112 -1.803 -3.213; O -3.977 2.332 -3.551; H -4.661 2.441 -2.873; H -3.143 2.667 -3.132; O -0.676 -3.265 -2.092; H -0.053 -2.666 -1.622; H -0.116 -3.878 -2.592; O 0.544 3.844 -4.041; H 0.174 4.226 -4.850; H -0.244 3.604 -3.495; O -1.597 4.873 -0.367; H -0.777 4.554 0.096; H -2.321 4.695 0.252; O -3.719 -0.292 -4.311; H -4.338 -0.803 -3.768; H -3.833 0.646 -4.011; O -0.284 -3.243 2.234; H -0.784 -3.701 1.509; H -0.777 -3.435 3.045; O -1.604 3.128 -2.466; H -1.654 3.763 -1.707; H -1.337 2.266 -2.068; O 2.309 1.468 2.779; H 2.057 0.635 3.206; H 2.003 1.364 1.854; O 0.758 3.620 3.503; H -0.094 3.308 3.843; H 1.293 2.801 3.362"}], "run_times": ["a search by a learned potential (OrbMol-v2, with a cheap continuum), with single points by B3LYP-D4 in C-PCM water in PySCF, 3 runs (3 to 21 atoms): 18 to 375 s each on 8 vCPUs (AMD EPYC).", "relaxation of the likeliest forms by B3LYP-D4 in C-PCM water, in PySCF, 4 runs (18 to 23 atoms): 126 to 1,026 s each on 8 vCPUs (AMD EPYC, Intel Xeon).", "a search by a learned potential (OrbMol-v2, with a cheap continuum), with single points and forces by B3LYP-D4 in C-PCM water in PySCF, 2 runs (21 atoms): 579 to 642 s each on 8 vCPUs (Intel Xeon).", "relaxation of the likeliest forms by B3LYP-D4 in C-PCM water, in PySCF, 2 runs (3 to 8 atoms): 17 to 38 s each on 4 vCPUs (AMD EPYC).", "vibrations by B3LYP-D4 in C-PCM water, in PySCF, 2 runs (3 to 8 atoms): 5 to 56 s each on 4 vCPUs (AMD EPYC).", "def2-TZVPD single points in PySCF, in four functionals in SMD water, and in ωB97M-V also in C-PCM and a vacuum, 16 runs (3 to 23 atoms): 11 to 1,327 s each on 4 vCPUs (AMD EPYC, Intel Xeon).", "vibrations by B3LYP-D4 in C-PCM water, in PySCF, 6 runs (15 to 23 atoms): 212 to 1,102 s each on 16 vCPUs (AMD EPYC, Intel Xeon).", "a search for forms with more bound waters by a learned potential (OrbMol-v2, with a cheap continuum), with single points by B3LYP-D4 in C-PCM water in PySCF, 2 runs (21 to 26 atoms): 77 to 153 s each on 8 vCPUs (AMD EPYC).", "a search of outer waters by a learned potential (OrbMol-v2, with a cheap continuum), 7 runs (44 to 59 atoms): 580 to 1,649 s each on 32 vCPUs (AMD EPYC, Intel Xeon).", "relaxation with outer waters by B3LYP-D4 in C-PCM water, in PySCF, 11 runs (44 to 59 atoms): 288 to 2,435 s each on 16 vCPUs (AMD EPYC).", "a search of outer waters by a learned potential (OrbMol-v2, with a cheap continuum), with a closed-shell stand-in for the centre, 4 runs (54 to 59 atoms): 1,414 to 1,907 s each on 32 vCPUs (AMD EPYC).", "def2-TZVPD single points in PySCF, in three functionals in SMD water, 4 runs (54 to 59 atoms): 717 to 1,185 s each on 32 vCPUs (AMD EPYC, Intel Xeon).", "vibrations with outer waters by B3LYP-D4 in C-PCM water, in PySCF, 10 runs (44 to 59 atoms): 1,165 to 3,933 s each on 32 vCPUs (AMD EPYC, Intel Xeon).", "def2-TZVPD single points in PySCF, in three functionals in SMD water, 3 runs (44 atoms): 1,020 to 1,484 s each on 8 vCPUs (AMD EPYC, Intel Xeon).", "a search by a learned potential (OrbMol-v2, with a cheap continuum), with single points and forces by B3LYP-D4 in C-PCM water in PySCF (26 atoms): 642 s on 16 vCPUs (Intel Xeon)."]}